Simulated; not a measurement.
{"formula": "K2Tl3NpS6", "space_group": "C2/m", "property": "Mössbauer parameters", "of": {"nucleus": "237Np"}, "method": {"name": "r²SCAN+rVV10", "program": "dft", "known_error": "In our tests its isomer shifts missed 6 measured ones by 6 mm/s on average, of a range of 92."}, "notes": ["The parameters are for atoms at rest. They are calculated with harder PAW data than usual. Velocities are for the γ ray of 59.54 keV. The coupling is eQVzz, for the ground level's tabulated quadrupole moment Q of +3886 mb (Stone, IAEA, INDC(NDS)-0833, 2021).", "The isomer shift is against NpAl₂, from the density at the nucleus by a straight line that is fitted to the measured shifts of 6 sites. So few sites, of which only one is in a metal, make the known error itself unsure. The one of Np(VI) was missed by 16 mm/s when it was left out of the fit. We haven't compared this nucleus's calculated couplings with measured ones.", "Spin–orbit coupling is left out, which can move the gradients at and beside Tl and Np. In our tests it moved some heavy elements' by next to nothing, and Bi's in Bi₂Se₃ by over half.", "The remaining notes are on the crystal's structure and ground state.", "Without spin–orbit coupling, a narrow gap in r²SCAN+rVV10 of a compound of Sb, Te, Hg or Tl can be too wide as well as too narrow.", "With spin–orbit coupling a gap in r²SCAN+rVV10 is usually too narrow, so it needn't be nearer the real one than the gap without."], "structure": {"cell": {"a": 7.552, "b": 12.926, "c": 7.268, "beta": 109.33}, "sites": [["K", "4g", 0, 0.1651, 0], ["Tl", "2c", 0, 0, 0.5], ["Tl", "4h", 0, 0.3343, 0.5], ["Np", "2b", 0, 0.5, 0], ["S", "4i", 0.3036, 0, 0.2267], ["S", "8j", 0.2056, 0.3653, 0.2091]], "relaxed_in": "r²SCAN+rVV10", "starting_structure": "a calculated one from the Alexandria database"}, "values": {"sites": {"Np": {"isomer_shift_mm_per_s": -47, "quadrupole_coupling_mm_per_s": null}}}, "ground_state": {"method": "r²SCAN+rVV10", "program": "dft", "energy_above_hull_meV_per_atom": 137, "magnetic_order": "none"}, "notes_on_the_results": {"notes": ["At Np the calculation gives a quadrupole coupling eQVzz of −16.44 mm/s, from Vzz = −8.40 at 52° to its shortest bond (to S) and η = 0.02, with Vzz in 10²¹ V/m².", "No quadrupole coupling is given as a value, since the f shell may be partly filled, and this calculation can't be relied on for which of its orbitals are filled."]}, "run_times": {"this_property": ["r²SCAN+rVV10 single point with electric field gradients (12 atoms, 5×5×5 k-mesh, 800 eV cutoff): 51 s on 16 vCPUs (AMD EPYC)."]}}